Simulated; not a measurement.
{"formula": "Ta4Co5As5", "space_group": "I-4", "property": "point defect", "of": {"defect": "Co vacancy", "site": ["Co", "8g", 0.1061, 0.7095, 0.4876]}, "method": {"name": "r²SCAN supercell at one k-point, searched from several starting structures in PBEsol, corrected for its size, and set against HSE06's band edges", "program": "VASP 6.6.1, with our DFT code for the band edges and the permittivity, and pydefect 0.10.1 for the correction"}, "notes": ["The remaining notes are on the crystal's structure and ground state.", "The gap in r²SCAN is typically 20 to 30% too narrow, by our tests."], "caution": "Some of these results are doubtful; see the notes after them.", "structure": {"cell": {"a": 8.854, "c": 5.656}, "sites": [["Ta", "8g", 0.0979, 0.2003, 0.2517], ["Co", "2a", 0, 0, 0], ["Co", "8g", 0.1061, 0.7095, 0.4876], ["As", "2c", 0, 0.5, 0.25], ["As", "8g", 0.0946, 0.2124, 0.7512]], "relaxed_in": "r²SCAN", "starting_structure": "a calculated one from the Open Quantum Materials Database"}, "values": {"host_band_gap_eV": 1.89, "stable_charges": [1, 0, -1], "transition_levels": [{"charges": "+1/0", "above_valence_band_eV": 1.5, "below_conduction_band_eV": 0.39}, {"charges": "0/-1", "above_valence_band_eV": 1.65, "below_conduction_band_eV": 0.23}], "formation_energy_with_fermi_level_at_valence_band_top_eV": {"+1": -0.05, "0": 1.44, "-1": 3.1}, "formation_energy_with_fermi_level_in_mid_gap_eV": 0.89, "growth_for_these_energies": {"favours_the_defect": "most", "chemical_potentials_from_elements_at_0_K_eV": {"Co": -0.15}, "in_equilibrium_with": ["solid CoAs₂ from the Materials Project", "solid TaAs from the Materials Project"]}, "opposite_growth": {"chemical_potentials_from_elements_at_0_K_eV": {"Co": 0.0}, "in_equilibrium_with": ["elemental Co"], "adds_to_formation_energy_eV": 0.15}, "unpaired_electrons": {"+1": 0, "0": 1, "-1": null}}, "ground_state": {"method": "r²SCAN", "program": "our DFT code", "energy_above_hull_meV_per_atom": 0, "magnetic_order": "none"}, "notes_on_the_results": {"notes": ["Charges from +3 to −3 were calculated, in a supercell of 56 atoms whose images lie 10.5 Å apart. There, at one mean-value k-point, away from Γ, VASP relaxed 18 defect structures with PBEsol, and then, with r²SCAN, the best at each charge that the defect held. A relaxation stops, often at its first step in the second functional, once it is predicted to gain under 4 meV more in the first or 8 meV in the second, and that gain is counted. One that runs out of steps may have up to 50 meV left. The size correction (after Kumagai and Oba) uses a static permittivity of 25. Of two sites it is on the one that is lowest at a charge of +1, by 0.40 eV in PBEsol. Its other charges were started only there, and on another site its levels may differ.", "Aligned by the mean electrostatic potential, HSE06's valence-band top lies 0.51 eV below r²SCAN's, and its conduction-band bottom 0.03 eV above r²SCAN's, whose gap is 1.34 eV with the supercell's settings. These values leave out spin–orbit coupling, which narrows the ground state's gap by 0.02 eV. Unless it is said below, a deep level stays put while those edges move, so its depth changes by that edge's shift.", "At a charge of 0 and −1 the electron has a wide orbital made of the band's own states, so that electron's energy is counted from the conduction-band bottom, and moves with it from r²SCAN to HSE06.", "At a charge of +1, its 3 nearest Ta (at first 2.39 Å away) move about 0.2 Å inwards, and its 4 nearest As (at first 2.39 to 2.48 Å away) move about 0.05 Å outwards. At a charge of 0, with one unpaired electron and 56% of the atoms' spin on five Co and two Ta, its 3 nearest Ta (at first 2.39 Å away) move about 0.25 Å inwards, and its 4 nearest As (at first 2.39 to 2.48 Å away) move about 0.05 Å outwards. At a charge of −1, its 3 nearest Ta (at first 2.39 Å away) move about 0.25 Å inwards, and its 4 nearest As (at first 2.39 to 2.48 Å away) move by under 0.05 Å on average.", "The following capture's numbers are only for information, and aren't settled, since a carrier has a wide orbital, which so small a cell confines. At a charge of 0 the defect can capture a hole from the valence-band top, which frees 1.50 eV. The atoms then move, by 0.9 amu^½ Å in mass-weighted distance, and give 0.07 eV to phonons, so the emission peaks at 1.42 eV. Of that relaxation, 0.03 eV is the correction for the cell's size, mostly for the ions' polarisation beyond it. The motion and its forces are only those within the cell. They relax too little within the cell for the phonons' energy to be told from noise, but by a classical estimate the band is 0.15 eV wide at half its height at 300 K. As it came, that energy is 26 meV, for a Huang–Rhys factor of 2.8, which is only for information. The two states' parabolas cross 6.8 eV up, which is the classical barrier to capture without light. Any error in HSE06's gap passes into these energies.", "The spin isn't settled, since with two unpaired electrons the charge of −1 lies only about 0.01 eV higher than with none. This method has missed carriers that trap themselves on low-spin Co in its oxides, so it may miss one on Co here, and a level near a band edge may in truth be deeper.", "These further numbers aren't settled. States at a charge of +2 and −2 aren't counted, since a carrier is too loosely held for this method to be trusted on its energy. If they are counted, then by r²SCAN's own states, at +2, +1, 0, −1, −2 and −3, (+2/+1) lies 0.07 eV above the valence-band top, and (−1/−2) lies 0.12 eV below the conduction-band bottom. A carrier in a wide orbital is counted from its band edge there, and moves with it from r²SCAN to HSE06. The energy of so spread an electron depends on the cell. At its one k-point, the perfect crystal's lowest empty level lies 0.01 eV above the conduction-band bottom. The energy of so spread a hole depends on the cell. At its one k-point, the perfect crystal's highest filled level lies 0.06 eV below the valence-band top.", "With the Fermi level less than 0.05 eV above the valence-band top its energy is below zero, so it would form until it had pushed the Fermi level back.", "The charge 0 is stable by only 0.08 eV, which is within this method's error, so it may not be stable at all. Each charge's spin was chosen at a k-point that splits degenerate levels, and in PBEsol unless another came close there, so a higher one may be the true one. HSE06 may make the gap of a non-magnetic compound of Co far too wide, as it does pyrite's by over 1 eV, so levels may lie nearer one edge or both than is given. The edges' error also passes into the formation energies of charged states, and of those with a shallow or localised carrier."], "on_the_method": {"known_error": "This sort of defect wasn't checked systematically, but donors' levels deeper than 0.1 eV were 0.4 eV from measured ones on average, and anion vacancies' 0.6 eV; formation energies were 0.5 eV off for Schottky and Frenkel pairs, nearly all in halides, and a like calculation of neutral oxygen vacancies was 0.8 eV off."}}, "run_times": {"this_property": ["Our DFT code, r²SCAN single point (14 atoms, 45 k-points): 15 s on 4 vCPUs (AMD EPYC).", "Our DFT code, HSE06 single point with band energies (14 atoms, 81 k-points, bands at 7 k-points): 3.9 min on 16 vCPUs (AMD EPYC).", "Our DFT code, r²SCAN single point with band energies (14 atoms, 5×5×5 k-mesh, bands at 4 k-points): 26 s on 4 vCPUs (AMD EPYC).", "Our DFT code, r²SCAN DFPT Γ-point phonons, permittivity and Born charges with their ground state (14 atoms, 96 k-points, further k-points of its own for the field's response): 77 s on 16 vCPUs (AMD EPYC).", "pydefect, finite-size charge corrections, 26 runs: 2 to 4 s each on 4 vCPUs (AMD EPYC), summing to 62 s.", "Its runs, timed or not, include those on the perfect crystal, and any on an element, but not those behind its hull of competing phases."]}}